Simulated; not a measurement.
{"formula": "K2PtRh2O6", "space_group": "C2/m", "property": "band gap", "method": {"name": "HSE06, without phonons or spin–orbit coupling, but for the values that name the coupling", "program": "dft", "known_error": "In our tests on 13 compounds of Ru, Rh or Os without moments, to which it gave under 2.3 eV, HSE06's gap was always wider than the measured one, by 0.35 eV on average."}, "notes": ["If this gap lies between the filled and the empty d levels of Pt and Rh, excitations within that shell can absorb light far below it.", "HSE06's band edges were sought on its k-mesh, at points where the ground state's bands lie at or near their edges, and where its own levels pointed to a narrower gap. So a place that symmetry doesn't fix is usually taken from those bands, and is only rough.", "The change that spin–orbit coupling makes to the gap is from HSE06 made self-consistent with it.", "Coordinates of k are in the reciprocal axes of the conventional cell."], "values": {"band_gap_eV": 3.17, "gap_type": "indirect", "valence_top_at": "near k = (0.25, 0, −0.58)", "conduction_bottom_at": "near k = (0.6, 0.03, −0.48)", "least_direct_gap_eV": 3.41, "least_direct_gap_at": "near k = (0.25, 0.71, 0.26)", "band_gap_with_spin_orbit_eV": 3.2, "least_direct_gap_with_spin_orbit_eV": 3.42}, "structure": {"cell": {"a": 5.419, "b": 9.387, "c": 6.206, "beta": 107.41}, "sites": [["K", "4g", 0, 0.1687, 0], ["Pt", "2c", 0, 0, 0.5], ["Rh", "4h", 0, 0.3336, 0.5], ["O", "4i", 0.2745, 0, 0.3337], ["O", "8j", 0.2223, 0.1655, 0.6658]], "relaxed_in": "r²SCAN", "starting_structure": "a calculated one from the Alexandria database"}, "ground_state": {"method": "r²SCAN", "program": "dft", "energy_above_hull_meV_per_atom": 0, "band_gap_eV": 1.74, "band_gap_with_spin_orbit_eV": 1.75, "magnetic_order": "none"}, "run_times": {"this_property": ["HSE06 single point with band energies, 2 runs (11 atoms): 11 s (3×3×3 k-mesh, bands at 3 k-points) and 28 s (80 k-points, bands at 10 k-points) on 16 vCPUs (Intel Xeon).", "HSE06+SOC single point with band energies (11 atoms, 3×3×3 k-mesh, bands at 3 k-points): 92 s on 16 vCPUs (Intel Xeon).", "Together these used 35 vCPU-minutes."]}}